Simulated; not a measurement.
{"formula": "YTaIr", "space_group": "Imma", "property": "plasma frequency and Fermi velocity", "method": {"name": "r²SCAN", "program": "The DFT code and BoltzTraP2 26.3.1", "known_error": "In our tests on 28 metals, its plasma frequencies missed the measured ones by 13% in the median and were mostly too high, most of all in the magnets Fe and FeSn, at 1.7 and 2.6 times the measured."}, "notes": ["BoltzTraP2 interpolated the bands from 280 irreducible k-points. The sums over the Fermi surface are at 300 K, without spin–orbit coupling. The plasma frequency is Drude's, unscreened. All electrons are taken to have one mean free path λ, which isn't calculated. Correlations that make electrons heavier are left out."], "values": {"plasma_frequency_eV": 4.18, "rms_fermi_velocity_1e5_m_per_s": 4.47, "resistivity_times_mean_free_path_1e-16_ohm_m2": 13.0, "lowest_plasma_frequency_eV": 3.75, "highest_plasma_frequency_eV": 4.87, "resistivity_times_mean_free_path_along_best_axis_1e-16_ohm_m2": 9.68, "resistivity_times_mean_free_path_along_worst_axis_1e-16_ohm_m2": 15.9}, "structure": {"cell": {"a": 5.552, "b": 5.775, "c": 7.389}, "sites": [["Y", "4e", 0, 0.25, 0.634], ["Ta", "4c", 0.25, 0.25, 0.25], ["Ir", "4a", 0, 0, 0]], "relaxed_in": "r²SCAN", "starting_structure": "a calculated one from the Open Quantum Materials Database"}, "ground_state": {"method": "r²SCAN", "program": "dft", "energy_above_hull_meV_per_atom": 95, "magnetic_order": "none"}, "notes_on_the_results": {"notes": ["The plasma frequency is 4.87 eV along a, 3.81 along c and 3.75 along b, with a root mean square of 4.18. On their own k-mesh, these sums have 0.66 states per eV and atom at the Fermi level.", "The resistivity times λ is 9.68 × 10⁻¹⁶ Ω m² along a, 15.6 along b and 15.9 along c, with a harmonic mean of 13.0."]}, "run_times": {"this_property": ["r²SCAN single point with band energies (6 atoms, 7×7×7 k-mesh, bands at 125 k-points): 19 s on 4 vCPUs (AMD EPYC).", "r²SCAN single point with band energies, 2 runs (6 atoms, 7×7×7 k-mesh): 9 s (bands at 280 k-points) and 9 s (bands at 320 k-points) on 16 vCPUs (AMD EPYC).", "BoltzTraP2, band interpolation and Boltzmann transport, 2 runs (6 atoms, 8 bands): 5 s (125 irreducible k-points) and 6 s (280 irreducible k-points) on 4 vCPUs (AMD EPYC).", "Together these used 6.8 vCPU-minutes."]}}